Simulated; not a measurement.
{"formula": "AgAlSe2", "space_group": "P4_2/m", "property": "band gap", "method": {"name": "HSE06, without phonons or spin–orbit coupling, but for the values that name the coupling", "program": "dft", "known_error": "In our tests on 80 compounds of Cu or Ag, HSE06 missed the measured gap by 0.35 eV on average, and was usually too narrow."}, "notes": ["HSE06's band edges were sought on its k-mesh, at points where the ground state's bands lie at or near their edges, and where its own levels pointed to a narrower gap. So a place that symmetry doesn't fix is usually taken from those bands, and is only rough.", "Coordinates of k are in the reciprocal axes of the conventional cell."], "structure": {"cell": {"a": 6.095, "c": 6.073}, "sites": [["Ag", "2c", 0, 0.5, 0], ["Al", "2e", 0, 0, 0.25], ["Se", "4j", 0.2521, 0.177, 0]], "relaxed_in": "r²SCAN+rVV10", "starting_structure": "a calculated one from the Open Quantum Materials Database"}, "values": {"band_gap_eV": 3.26, "gap_type": "indirect", "valence_top_at": "R", "conduction_bottom_at": "Γ", "least_direct_gap_eV": 3.74, "least_direct_gap_at": "near k = (0, 0, 0.07)", "band_gap_with_spin_orbit_eV": 3.26}, "measured": ["Measured on AgAlSe2 (chalcopyrite, I-42d): band gap 2.55 eV.", "Measured on AgAlSe2 (I-42d): band gap 2.5 eV.", "Measured on AgAlSe2 (I-42d): band gap 2.55 eV."], "ground_state": {"method": "r²SCAN+rVV10", "program": "dft", "energy_above_hull_meV_per_atom": 97, "band_gap_eV": 2.68, "magnetic_order": "none"}, "notes_on_the_results": {"notes": ["Spin–orbit coupling doesn't change the gap in r²SCAN on this structure, and so is taken not to change HSE06's.", "The remaining notes are on the crystal's structure and ground state.", "The crystal lies 97 meV per atom above another structure of this formula, a measured one (COD 1509160) in space group I-42d."]}, "run_times": {"this_property": ["HSE06 single point with band energies (8 atoms, 54 k-points, bands at 3 k-points): 13 s on 16 vCPUs (AMD EPYC).", "r²SCAN single point, 2 runs (8 atoms): 4 s (48 k-points) and 7 s (180 k-points) on 4 vCPUs (AMD EPYC).", "r²SCAN single point with band energies, 3 runs (8 atoms, 48 k-points): from 7 s (bands at 6 k-points) to 11 s (bands at 62 k-points) on 4 vCPUs (AMD EPYC), summing to 26 s.", "r²SCAN+SOC single point with band energies (8 atoms, 48 k-points, with a search for the band edges over many further k-points): 8 s on 16 vCPUs (AMD EPYC).", "Together these used 8.1 vCPU-minutes.", "Of these, the runs added for a study of the band edges with spin–orbit coupling (methods run: r²SCAN, r²SCAN+SOC) used 4.6 vCPU-minutes.", "A calculation may also rest on runs that weren't added for it."]}}